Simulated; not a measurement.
{"formula": "La2(SeO3)3", "space_group": "Pnma", "property": "point defect", "of": {"defect": "O vacancy", "site": ["O", "8d", 0.0745, 0.0403, 0.8508]}, "method": {"name": "HSE06 supercell at one k-point, with the atoms held where r²SCAN left them after a search in PBEsol, and corrected for its size", "program": "VASP 6.6.1, with our DFT code for the band gap and the permittivities, and pydefect 0.10.1 for the correction", "known_error": "Seven anion vacancies' levels were 0.5 eV from measured ones on average."}, "notes": ["Charges from +2 to 0 were calculated, in a supercell of 112 atoms whose images lie 11.1 Å apart. There, at one mean-value k-point, away from Γ, VASP relaxed eight defect structures with PBEsol, and then, with r²SCAN, the best at each charge that the defect held. A relaxation stops, often at its first step in the second functional, once it is predicted to gain under 4 meV more in the first or 8 meV in the second, and that gain is counted. One that runs out of steps may have up to 50 meV left. The size correction (after Kumagai and Oba) uses a static permittivity of 11.0 to 12.3 by axis. Of three sites it is on the one that is lowest at a charge of +2, by 0.19 and 0.28 eV in PBEsol. Its other charges were started only there, and on another site its levels may differ. Of the five sites that O has, only three were calculated.", "The remaining notes are on the crystal's structure and ground state.", "The gap in r²SCAN is typically 20 to 30% too narrow, by our tests."], "caution": "Some of these results are doubtful; see the notes after them.", "values": {"host_band_gap_eV": 5.05, "stable_charges": [2, 1, 0], "further_charges_may_be_stable": true, "transition_levels": [{"charges": "+2/+1", "above_valence_band_eV": 1.54, "below_conduction_band_eV": 3.52}, {"charges": "+1/0", "above_valence_band_eV": 2.25, "below_conduction_band_eV": 2.81}]}, "structure": {"cell": {"a": 8.476, "b": 14.327, "c": 7.1}, "sites": [["La", "8d", 0.1987, 0.0639, 0.1813], ["Se", "4c", 0.4572, 0.25, 0.408], ["Se", "8d", 0.0478, 0.1245, 0.68], ["O", "4c", 0.1565, 0.25, 0.0682], ["O", "8d", 0.0572, 0.6557, 0.7618], ["O", "8d", 0.0745, 0.0403, 0.8508], ["O", "8d", 0.1149, 0.575, 0.413], ["O", "8d", 0.2004, 0.0974, 0.534]], "relaxed_in": "r²SCAN", "starting_structure": "a measured one from the Crystallography Open Database"}, "ground_state": {"method": "r²SCAN", "program": "our DFT code", "energy_above_hull_meV_per_atom": 0, "magnetic_order": "none"}, "notes_on_the_results": {"notes": ["VASP then ran HSE06 on three of the defect's structures and on the perfect cell, with the atoms held. Those are the states that were stable in r²SCAN or might become so, and the hybrid hasn't tested any other charge. The valence-band top is the perfect cell's highest level, moved by r²SCAN's step from its k-point to the true top, and the gap of 5.1 eV is HSE06's by our DFT code.", "As the Fermi level rises through the gap, the defect's charge goes from +2 to +1, then 0. (+2/+1) lies 1.54 eV above the valence-band top and 3.52 eV below the conduction-band bottom. (+1/0) lies 2.25 eV above the valence-band top and 2.81 eV below the conduction-band bottom. No negative state was found to be stable in the gap.", "Counting from the valence-band top, the study from r²SCAN's energies, in the same gap, has (+2/+1) at 1.39 eV; (+1/0) at 2.19 eV.", "At a charge of +2, one O atom nearby moves 2.4 Å, into the empty site (so that the vacancy is then on that atom's site), and then has 1 Se at 1.69 Å. At a charge of +1, with one unpaired electron and 76% of the atoms' spin on one Se and one O, one O atom nearby moves 2.3 Å, into the empty site (so that the vacancy is then on that atom's site), and then has 1 Se at 1.71 Å. At a charge of 0, one O atom nearby moves 2.4 Å, into the empty site (so that the vacancy is then on that atom's site), and then has 1 Se at 1.80 Å and 3 La at 2.57 to 2.68 Å.", "Much of the conduction-band bottom lies on La, whose 4f levels r²SCAN misplaces, so the defect's levels are less sure than usual. No run was made at a negative charge, since the search stops where PBEsol shows no level of the defect's own for more electrons, so such a state isn't ruled out.", "At a charge of +2, +1 and 0 the vacancy has moved from the site that is named to a neighbouring one, which may be of another kind. Only the nearest neighbours are listed, so longer bonds may be left out.", "HSE06 often makes so wide a gap too narrow, by a few tenths of an eV or, in the widest, by over 2 eV, so levels may lie further from one edge or both than is given, and one just inside the true gap may be missed.", "The remaining notes are on the crystal's structure and ground state.", "Learned potentials relaxed some other structures of this formula and put them higher, and DFT didn't calculate them, so one may still be lower."]}, "run_times": {"this_property": ["Our DFT code, r²SCAN single point (56 atoms, 12 k-points): 23 s on 4 vCPUs (AMD EPYC).", "Our DFT code, HSE06 single point with band energies (56 atoms, 8 k-points, bands at 1 k-point): 6.2 min on 32 vCPUs (AMD EPYC).", "Our DFT code, r²SCAN single point with band energies (56 atoms, 24 k-points, bands at 4 k-points): 18 s on 16 vCPUs (AMD EPYC).", "Our DFT code, r²SCAN DFPT Γ-point phonons, permittivity and Born charges with their ground state (56 atoms, 12 k-points, further k-points of its own for the field's response): 3.9 min on 16 vCPUs (AMD EPYC).", "pydefect, finite-size charge corrections, 10 runs: 2 to 3 s each on 4 vCPUs, summing to 23 s.", "Its runs, timed or not, include those on the perfect crystal, and the semilocal search for the defect's structures."]}}